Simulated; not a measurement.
{"formula": "SrCu2BS4", "space_group": "I-42m", "property": "plasma frequency and Fermi velocity", "method": {"name": "r²SCAN", "program": "The DFT code and BoltzTraP2 26.3.1", "known_error": "In our tests on 28 metals, its plasma frequencies missed the measured ones by 13% in the median and were mostly too high, most of all in the magnets Fe and FeSn, at 1.7 and 2.6 times the measured."}, "notes": ["BoltzTraP2 interpolated the bands from 150 irreducible k-points. The sums over the Fermi surface are at 300 K, without spin–orbit coupling. The plasma frequency is Drude's, unscreened. All electrons are taken to have one mean free path λ, which isn't calculated. Correlations that make electrons heavier are left out.", "These are the figures of the magnetic order that is given, and can change much with that order."], "caution": "The crystal's structure or ground state is in some doubt; see the notes after the results.", "structure": {"cell": {"a": 6.08, "c": 7.583}, "sites": [["Sr", "2a", 0, 0, 0], ["Cu", "4d", 0, 0.5, 0.25], ["B", "2b", 0, 0, 0.5], ["S", "8i", 0.1835, 0.1835, 0.3545]], "relaxed_in": "r²SCAN", "starting_structure": "a calculated one from the Alexandria database"}, "values": {"plasma_frequency_eV": 2.17, "rms_fermi_velocity_1e5_m_per_s": 2.67, "resistivity_times_mean_free_path_1e-16_ohm_m2": 30.0, "lowest_plasma_frequency_eV": 2.09, "highest_plasma_frequency_eV": 2.2, "resistivity_times_mean_free_path_along_best_axis_1e-16_ohm_m2": 29.1, "resistivity_times_mean_free_path_along_worst_axis_1e-16_ohm_m2": 32.0, "spin_polarisation_of_current_percent": -10}, "ground_state": {"method": "r²SCAN", "program": "dft", "energy_above_hull_meV_per_atom": 25, "magnetic_order": "ferromagnetic", "kind_of_order_is_decided_in_this_method": false}, "notes_on_the_results": {"notes": ["The plasma frequency is 2.20 eV in the ab plane and 2.09 along c, with a root mean square of 2.17.", "The resistivity times λ is 29.1 × 10⁻¹⁶ Ω m² in the ab plane and 32.0 along c, with a harmonic mean of 30.0.", "The mean plasma frequency is 1.45 eV for the majority spin and 1.61 eV for the minority spin, which add in squares. In these sums the two spins have 0.19 and 0.25 states per eV and atom, with root-mean-square velocities of 2.74 and 2.62 × 10⁵ m/s. With one relaxation time, the current's spin polarisation is 10%, in favour of the minority spin.", "The remaining notes are on the crystal's structure and ground state.", "DFT often gives a metal weak moments that the real one lacks, so this one's may not be real."]}, "run_times": {"this_property": ["r²SCAN single point with band energies, 3 runs (8 atoms, 9×9×9 k-mesh, spin-polarised): from 20 s (bands at 59 k-points) to 38 s (bands at 320 k-points) on 16 vCPUs (AMD EPYC), summing to 81 s.", "BoltzTraP2, band interpolation and Boltzmann transport, 2 runs (8 atoms, 5 bands): 3 s (59 irreducible k-points) and 3 s (150 irreducible k-points) on 4 vCPUs (AMD EPYC).", "Together these used 22 vCPU-minutes."]}}